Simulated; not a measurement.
{"formula": "K2(PF6)F2", "space_group": "C2/m", "property": "refractive index and optical absorption", "method": {"name": "r²SCAN by independent particles, moved to HSE06's gap, without excitons, local fields, phonons or spin–orbit coupling", "program": "dft", "known_error": "We have no test on magnets, and in our tests on 54 other crystals with direct gaps over 1.2 eV, it missed the refractive index measured below the gap by 3% on average."}, "notes": ["In a magnet one shift for all transitions is crude, and those within an ion's own shell, which colour many such crystals, are missing.", "The onsets share the error of HSE06's gap. We have no test on such magnets, and in our tests on 44 magnetic insulators of 3d metals HSE06 missed the measured gap by 0.7 eV on average.", "Coordinates of k are in the reciprocal axes of the conventional cell.", "The remaining notes are on the crystal's structure and ground state.", "Where the moments lie on non-metals, the gap in r²SCAN can be far narrower than a hybrid functional's.", "r²SCAN can choose the wrong magnetic order, or give one to a crystal that really has none."], "caution": "The crystal's structure or ground state is in some doubt; see the notes after the results.", "values": {"refractive_index_at_long_wavelengths": 1.36, "electronic_permittivity": 1.86, "refractive_index_at_589_nm": 1.37, "refractive_index_at_589_nm_by_polarisation": {"along b": 1.32, "at 22° from a": 1.32, "at 46° from c": 1.48}, "birefringence_at_long_wavelengths": 0.136, "birefringence_at_589_nm": 0.159, "abbe_number": 43, "onset_of_direct_absorption_at_1_per_μm_eV": 4.63, "onset_above_band_gap_eV": 0.27, "onset_of_direct_absorption_at_10_per_μm_eV": 5.35, "direct_absorption_at_589_nm_per_μm": 0, "efficiency_of_an_ideal_solar_cell_0.5_μm_thick_by_direct_absorption_percent": 0.0}, "structure": {"cell": {"a": 10.48, "b": 7.6, "c": 4.867, "beta": 113.68}, "sites": [["K", "4i", 0.324, 0, 0.701], ["P", "2a", 0, 0, 0], ["F", "4i", 0.0954, 0, 0.812], ["F", "4i", 0.4256, 0, 0.2958], ["F", "8j", 0.0988, 0.1508, 0.2196]], "relaxed_in": "r²SCAN", "starting_structure": "a calculated one from the Alexandria database"}, "ground_state": {"method": "r²SCAN", "program": "dft", "energy_above_hull_meV_per_atom": 38, "magnetic_order": "ferromagnetic", "kind_of_order_is_decided_in_this_method": false}, "notes_on_the_results": {"notes": ["Every transition is moved up by 1.98 eV, which makes the least direct gap 4.38 eV, as in HSE06. That is also its band gap, to within 0.02 eV.", "The transition across r²SCAN's least direct gap, at the zone-boundary point k = (0, 0, 0.5), is forbidden or nearly so: its Kane energy 2|p|²/m is under 0.01 eV. The first transition at that point whose mean Kane energy is 1 eV or more lies 1.17 eV higher.", "Some polarisation reaches 1 per μm at 4.62 eV, and each has done so by 6.90 eV. But they don't all reach it at once until 10.50 eV.", "Up to 11 eV, the mean ε₂, smoothed by 0.1 eV, has a peak of 3.9 at 5.6 eV.", "The remaining notes are on the crystal's structure and ground state.", "The magnetic order is undecided, since the lowest states are too close to rank with confidence."]}, "run_times": {"this_property": ["HSE06 single point with band energies (11 atoms, 36 k-points, bands at 4 k-points, spin-polarised): 21 s on 16 vCPUs (Intel Xeon).", "r²SCAN single point with independent-particle optics (11 atoms, 256 k-points, 77 bands, k·p interpolation between the k-points, spin-polarised): 18 s on 16 vCPUs (AMD EPYC).", "r²SCAN single point with independent-particle optics (11 atoms, 256 k-points, 1 k-point for the optics, 17 empty bands, spin-polarised): 12 s on 16 vCPUs (Intel Xeon).", "Together these used 14 vCPU-minutes."]}}